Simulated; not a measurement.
{"formula": "Sr2TiRuO6", "space_group": "P4/mmm", "property": "plasma frequency and Fermi velocity", "method": {"name": "r²SCAN", "program": "The DFT code and BoltzTraP2 26.3.1", "known_error": "In our tests on 28 metals, its plasma frequencies missed the measured ones by 13% in the median and were mostly too high, most of all in the magnets Fe and FeSn, at 1.7 and 2.6 times the measured."}, "notes": ["BoltzTraP2 interpolated the bands from 405 irreducible k-points. The sums over the Fermi surface are at 300 K, without spin–orbit coupling. The plasma frequency is Drude's, unscreened. All electrons are taken to have one mean free path λ, which isn't calculated. Correlations that make electrons heavier are left out.", "These are the figures of the magnetic order that is given, and can change much with that order.", "The remaining notes are on the crystal's structure and ground state.", "Without a U, r²SCAN can turn an insulating oxide or halide with moments into a metal.", "r²SCAN can give a metal moments that are too large, or that the real one lacks, and can choose the wrong order."], "caution": "The crystal's structure or ground state is in some doubt; see the notes after the results.", "values": {"plasma_frequency_eV": 2.41, "rms_fermi_velocity_1e5_m_per_s": 4.79, "resistivity_times_mean_free_path_1e-16_ohm_m2": 41.9, "lowest_plasma_frequency_eV": 0.57, "highest_plasma_frequency_eV": 2.93, "resistivity_times_mean_free_path_along_best_axis_1e-16_ohm_m2": 28.6, "resistivity_times_mean_free_path_along_worst_axis_1e-16_ohm_m2": 588, "spin_polarisation_of_current_percent": -100}, "structure": {"cell": {"a": 3.915, "c": 7.854}, "sites": [["Sr", "2g", 0, 0, 0.2465], ["Ti", "1c", 0.5, 0.5, 0], ["Ru", "1d", 0.5, 0.5, 0.5], ["O", "2e", 0, 0.5, 0.5], ["O", "2f", 0, 0.5, 0], ["O", "2h", 0.5, 0.5, 0.2465]], "relaxed_in": "r²SCAN", "starting_structure": "a calculated one from the Materials Project"}, "ground_state": {"method": "r²SCAN", "program": "dft", "energy_above_hull_meV_per_atom": 15, "magnetic_order": "ferromagnetic", "kind_of_order_is_decided_in_this_method": false}, "notes_on_the_results": {"notes": ["The plasma frequency is 2.93 eV in the ab plane and 0.57 along c, with a root mean square of 2.41.", "The resistivity times λ is 28.6 × 10⁻¹⁶ Ω m² in the ab plane and 588 along c, with a harmonic mean of 41.9.", "The mean plasma frequency is 0.12 eV for the majority spin and 2.41 eV for the minority spin, which add in squares. In these sums the two spins have 0.00 and 0.12 states per eV and atom. With one relaxation time, the current's spin polarisation is 100%, in favour of the minority spin.", "The remaining notes are on the crystal's structure and ground state.", "The crystal lies 15 meV per atom above another structure of this formula, one from OQMD in space group Fm-3m.", "The magnetic order is undecided, since the lowest states are too close to rank with confidence.", "The Ru ions lie on a symmetry axis and, by a rough count from the net moment, may have their d level partly filled, and no run started from a Jahn–Teller distortion that alternates from ion to ion. So r²SCAN could have missed a gap that needs such a distortion, or an order of the orbitals or charges.", "The ground state leaves out spin–orbit coupling, which is strong on Ru, and can change or remove the moments, and with them the order and any gap."]}, "run_times": {"this_property": ["r²SCAN single point with band energies, 5 runs (10 atoms, 1,024 k-points, spin-polarised): from 11 s (bands at 320 k-points) to 49 s (bands at 168 k-points) on 16 vCPUs, summing to 2.2 min.", "BoltzTraP2, band interpolation and Boltzmann transport, 3 runs (10 atoms, 7 bands): from 3 s (72 irreducible k-points) to 5 s (405 irreducible k-points) on 4 vCPUs (AMD EPYC), summing to 13 s.", "Together these used 36 vCPU-minutes."]}}